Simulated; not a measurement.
{"formula": "ZrRu2Zn", "space_group": "P4/mmm", "property": "orbital make-up of the electronic states", "method": {"name": "r²SCAN, with Löwdin's projections of the states", "program": "our DFT code", "known_error": "In our tests on 61 crystals, our DFT code and VASP agreed within 0.05 eV on a centre and 1 point on a share nine times in ten, but another choice of orbitals often changes a share by 10 to 60% of itself, and typically moves a centre by 0.1 eV, or by 0.3 for an early metal's d and 0.7 for a metal's p."}, "notes": ["Our DFT code projects the states on free atoms' orbitals, made orthogonal by Löwdin's method, and our own script averages over energy, so counts and shares are approximate.", "A shell's centre is the mean energy of the middle 80% of its filled states, over all its element's atoms, and its marks are the means around their 10% and 90% points. Its count includes its share of the bonds, so a formally empty shell has one too.", "In our tests against measurement (in arXiv:1505.05245 and arXiv:2007.11150), r²SCAN put the d states of Zn and Cd 1.6 to 3.2 eV too high.", "Energies are from the Fermi level, and states are counted down to −12 eV, or −17 for Zr 4d and Zn 3d. A shell may have gaps between its marks, so its centre is a mean and needn't be a level. Weight in a distant band can pull a mark far out, and the centre too.", "Densities of states are of both spins, and are converged to about 5%, except beside narrow peaks and in dips. Those at the Fermi level are averaged over about 0.1 eV, so beside a steep edge they take in its tail.", "The rest of the states lies in shells that aren't named, such as most elements' outer s, or in no orbital, as between the atoms. Most metals' empty p shells aren't projected on, so their neighbours' counts and shares take in part of that weight."], "caution": "The crystal's structure or ground state is in some doubt; see the notes after the results.", "structure": {"cell": {"a": 4.315, "c": 3.273}, "sites": [["Zr", "1a", 0, 0, 0], ["Ru", "2e", 0, 0.5, 0.5], ["Zn", "1c", 0.5, 0.5, 0]], "relaxed_in": "r²SCAN", "starting_structure": "a calculated one from the Alexandria database"}, "values": {"filled_shells": {"Zr 4d": {"electrons_per_atom": 3.0, "centre_eV": -2.78, "lower_mark_eV": -4.8, "upper_mark_eV": -0.9}, "Ru 4d": {"electrons_per_atom": 7.5, "centre_eV": -2.09, "lower_mark_eV": -4.0, "upper_mark_eV": -0.5}, "Zn 3d": {"electrons_per_atom": 9.9, "centre_eV": -6.82, "lower_mark_eV": -7.0, "upper_mark_eV": -6.4}}, "states_at_the_fermi_level_per_eV_per_atom": 0.85, "mean_states_per_eV_per_atom_in_ranges_from_the_fermi_level": {"−1.5 to 0 eV": 1.09, "−0.3 to 0 eV": 0.85, "0 to 0.3 eV": 0.83, "0 to 1.5 eV": 0.36}, "shares_at_the_fermi_level_percent": {"Ru 4d": 74, "Zr 4d": 12, "Zn 3d": 2, "the rest": 13}, "states_at_the_fermi_level_per_eV_per_atom_of_its_element": {"Zr 4d": 0.4, "Ru 4d": 1.25, "Zn 3d": 0.055}}, "ground_state": {"method": "r²SCAN", "program": "our DFT code", "energy_above_hull_meV_per_atom": 81, "magnetic_order": "ferromagnetic"}, "notes_on_the_results": {"notes": ["Within 1.5 eV of the Fermi level the density of states, per eV and atom and averaged over about 0.1 eV, is highest (1.24) at −1.05 eV. Within 1.5 eV of the Fermi level it is lowest (0.095) at +1.20 eV.", "The remaining notes are on the crystal's structure and ground state.", "DFT often gives a metal weak moments that the real one lacks, so this one's may not be real.", "The ground state leaves out spin–orbit coupling, which is strong on Ru, and can change or remove the moments, and with them the order and any gap."]}, "run_times": {"this_property": ["Our DFT code, r²SCAN single point with density of states (4 atoms, 704 k-points, 4,500-point k-mesh for the density of states, spin-polarised): 63 s on 4 vCPUs (Intel Xeon)."]}}